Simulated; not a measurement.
{"formula": "La3Mn2Ge7", "space_group": "Cmmm", "property": "relaxed structure and formation energy", "method": {"name": "r²SCAN", "program": "dft", "known_error": "On magnetic metals in our tests, it missed measured formation enthalpies by 0.08 eV per atom and volumes by 2% on average. Its competing phases and elements may have used any of our builds. Put on one zero, their energies agreed within 0.13 meV per atom in nine of ten, but about one magnetic run in fifty ended in another state."}, "notes": ["A learned potential took the relaxation's first steps, and DFT finished it. No distortion of lower symmetry was looked for, except any that an order of spins or orbitals brings, so the crystal may be unstable against one.", "The hull is built from a list of measured and predicted phases of these elements, in the same method. Most of those were relaxed by a learned potential and then loosely by DFT, which in a few left the potential's cell as it was.", "In our tests the cohesive energies of 22 transition metals missed by 0.4 eV per atom on average, and a compound carries its elements' errors in proportion.", "The states at the Fermi level are averaged over about 0.1 eV.", "A label such as La1 counts that element's sites, in the structure's order.", "The formation energy is relative to double hcp La, antiferromagnetic δ-Mn (lower in r²SCAN than its usual form) and diamond Ge.", "Our list of phases has no other structure of this formula, so none was compared.", "A non-collinear magnetic order, of which none was calculated, may be lower.", "r²SCAN can give a metal moments that are too large, or that the real one lacks, and can choose the wrong order."], "values": {"formation_energy_eV_per_atom": -0.563, "energy_above_hull_meV_per_atom": 91, "cohesive_energy_eV_per_atom": 4.35, "band_gap_eV": 0.0, "states_at_fermi_level_per_eV_per_atom": 0.6, "unenhanced_sommerfeld_coefficient_mJ_per_K2_per_mol_of_atoms": 1.41, "density_g_per_cm3": 6.69, "volume_Å3_per_atom": 21.41, "magnetic_order": "antiferromagnetic", "kind_of_order_is_decided_in_this_method": true, "net_moment_μB_per_formula_unit": 0.0, "dimensions_of_bonding": 3, "is_polar": false, "nearest_neighbours_Å": {"Mn–Ge": 2.44, "La–Ge": 3.13}, "neighbours": {"La1": "12 Ge (4 at 3.13, 4 at 3.15 and 4 at 3.21 Å) and 2 Mn at 3.34 Å", "La2": "10 Ge at 3.30 to 3.39 Å and 4 Mn at 3.46 Å", "Mn": "5 Ge (2 at 2.44, 2 at 2.47 and 1 at 2.50 Å) and 5 La (1 at 3.34 and 4 at 3.46 Å)", "Ge1": "4 La at 3.13 Å", "Ge2": "1 Mn at 2.50 Å, 2 Ge at 2.60 Å and 6 La (4 at 3.30 and 2 at 3.32 Å)", "Ge3 and Ge4": "2 Mn at 2.44 to 2.47 Å (127 to 130° apart), 6 Ge at 3.13 to 3.18 Å and 4 La at 3.15 to 3.39 Å"}, "lowest_mixture_of_other_formulas": [{"formula": "La6Ge11", "space_group": "P2_1/c", "share_of_atoms": 0.472, "formation_energy_eV_per_atom": -0.808, "structure_is_from": "the Materials Project"}, {"formula": "LaMn2Ge2", "space_group": "I4/mmm", "share_of_atoms": 0.417, "formation_energy_eV_per_atom": -0.653, "structure_is_from": "the Materials Project"}, {"formula": "Ge", "share_of_atoms": 0.111}], "energy_above_that_mixture_meV_per_atom": 91}, "structure": {"cell": {"a": 4.381, "b": 26.177, "c": 4.481}, "sites": [["La", "2a", 0, 0, 0], ["La", "4j", 0, 0.3165, 0.5], ["Mn", "4i", 0, 0.1276, 0], ["Ge", "2c", 0.5, 0, 0.5], ["Ge", "4i", 0, 0.2231, 0], ["Ge", "4i", 0, 0.4138, 0], ["Ge", "4j", 0, 0.0879, 0.5]], "relaxed_in": "r²SCAN", "before_relaxation": {"source": "a calculated one from the Alexandria database", "space_group": "Cmmm", "cell": {"a": 4.395, "b": 25.605, "c": 4.429}, "sites": [["La", "2a", 0, 0, 0], ["La", "4j", 0, 0.3152, 0.5], ["Mn", "4i", 0, 0.1242, 0], ["Ge", "2c", 0.5, 0, 0.5], ["Ge", "4i", 0, 0.2173, 0], ["Ge", "4i", 0, 0.409, 0], ["Ge", "4j", 0, 0.0917, 0.5]]}}, "notes_on_the_results": {"notes": ["The relaxed crystal is itself among the listed phases, one from Alexandria."]}, "run_times": {"relaxation_and_ground_state": ["The learned potential PET-OMat, first guess at the structure, which DFT may not use (12 atoms): 11 s on 4 vCPUs (AMD EPYC).", "r²SCAN single point (12 atoms, 60 k-points, spin-polarised): 19 s on 4 vCPUs (AMD EPYC).", "r²SCAN single point, 18 runs (spin-polarised): from 11 s (12 atoms, 243 k-points, light settings) to 54 s (24 atoms, 240 k-points) on 16 vCPUs (AMD EPYC), summing to 6.0 min.", "r²SCAN relaxation, 3 runs (spin-polarised): from 36 s (12 atoms, 243 k-points, 7 steps) to 39 s (24 atoms, 96 k-points, 5 steps) on 16 vCPUs (AMD EPYC), summing to 1.9 min.", "r²SCAN single point with band energies (24 atoms, 240 k-points, bands at 108 k-points, spin-polarised): 2.2 min on 16 vCPUs (AMD EPYC).", "Together these used 2.7 vCPU-hours."]}}